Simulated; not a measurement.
{"formula": "Na3NpCl6", "space_group": "R-3", "property": "relaxed structure and formation energy", "method": {"name": "r²SCAN+rVV10", "program": "dft", "known_error": "On compounds of Pa to Cm in our tests, with or without rVV10, it missed over 50 measured formation enthalpies by 0.07 to 0.08 eV per atom and 147 volumes by 2.2% on average."}, "notes": ["A learned potential took the relaxation's first steps, and DFT finished it. No distortion of lower symmetry was looked for, except any that an order of spins or orbitals brings, so the crystal may be unstable against one.", "The values with spin–orbit coupling rest on a further run, with no atom moved and the spins started along c. All the others leave it out. With Pa to Cm we haven't tested the coupling's effect on the formation energy against measurement, and it can differ much between functionals and between programs.", "The hull is built from a list of measured and predicted phases of these elements, in the same method. Most of those were relaxed by a learned potential and then loosely by DFT, which in a few left the potential's cell as it was.", "In our tests the cohesive energies of Th to Cm missed by up to 1 eV per atom.", "A label such as Na1 counts that element's sites, in the structure's order.", "The formation energy is relative to bcc Na, α-Np and Cl₂ molecules.", "Our list of phases has no other structure of this formula, so none was compared.", "A partly filled 5f shell has several states in r²SCAN, and a calculation can end in one that is up to 0.1 eV per atom above the lowest, with another gap and another ranking of the magnetic orders.", "The moments on neptunium are the spins alone, without the orbital moment, which opposes the spin and is usually as large or larger. The real moments on neptunium, and their order, may be quite different, or they may vanish.", "Neptunium has no stable isotope, so this crystal is radioactive.", "r²SCAN+rVV10 can choose the wrong magnetic order, or give one to a crystal that really has none."], "caution": "Some of these results are doubtful; see the notes after them.", "structure": {"cell": {"a": 6.903, "c": 19.659}, "sites": [["Na", "3a", 0, 0, 0], ["Na", "6c", 0, 0, 0.3107], ["Np", "3b", 0, 0, 0.5], ["Cl", "18f", 0.0178, 0.3162, 0.5886]], "relaxed_in": "r²SCAN+rVV10", "before_relaxation": {"source": "a calculated one from the Alexandria database", "space_group": "R-3", "cell": {"a": 7.105, "c": 19.678}, "sites": [["Na", "3a", 0, 0, 0], ["Na", "6c", 0, 0, 0.3069], ["Np", "3b", 0, 0, 0.5], ["Cl", "18f", 0.0182, 0.3087, 0.5883]]}}, "values": {"formation_energy_eV_per_atom": -2.241, "energy_above_hull_meV_per_atom": 60, "cohesive_energy_eV_per_atom": 3.86, "band_gap_eV": 1.92, "gap_is_direct": true, "least_direct_gap_eV": 1.92, "density_g_per_cm3": 3.18, "volume_Å3_per_atom": 27.05, "magnetic_order": "ferromagnetic", "kind_of_order_is_decided_in_this_method": false, "net_moment_μB_per_formula_unit": 4.0, "formation_energy_with_spin_orbit_eV_per_atom": -2.218, "band_gap_with_spin_orbit_eV": 1.88, "dimensions_of_bonding": 3, "is_polar": false, "nearest_neighbours_Å": {"Na–Cl": 2.71, "Np–Cl": 2.75}, "neighbours": {"Na1": "6 Cl at 2.77 Å [NaCl₆ octahedron]", "Na2": "6 Cl (3 at 2.71 and 3 at 2.90 Å) [NaCl₆ octahedron, angles 79 to 105°]", "Np": "6 Cl at 2.75 Å [NpCl₆ octahedron, angles 84 to 96°]", "Cl": "3 Na (1 at 2.71, 1 at 2.77 and 1 at 2.90 Å) and 1 Np at 2.75 Å"}, "shortest_distances_of_other_pairs_Å": {"Na–Np": 3.72}, "lowest_mixture_of_other_formulas": [{"formula": "NaCl", "space_group": "Fm-3m", "share_of_atoms": 0.6, "formation_energy_eV_per_atom": -2.147, "structure_is_from": "the Materials Project"}, {"formula": "NpCl3", "space_group": "P6_3/m", "share_of_atoms": 0.4, "formation_energy_eV_per_atom": -2.533, "structure_is_from": "the Materials Project"}], "energy_above_that_mixture_meV_per_atom": 60}, "notes_on_the_results": {"notes": ["The lowest orders that were compared lie within 1 meV per magnetic atom of each other, so in this method the crystal would order only below about 10 K, if at all, unless other pairs of spins couple more strongly.", "Through its 6 Cl, Na1 shares edges with 6 Na, and corners with 6 Np. Through its 6 Cl, Na2 shares a face with 1 Np, edges with 6 Na, and corners with 3 Np. Through its 6 Cl, Np shares faces with 2 Na, and corners with 12 Na.", "The magnetic order is undecided, since the lowest states are too close to rank with confidence.", "The band gap is direct, at Γ. Both edges of the gap belong to the majority spin. The conduction bands are as low at the zone-boundary point k = (0, 0.5, 1), to within 0.01 eV. r²SCAN puts the filled 5f levels of neptunium too high and the empty ones too low, so the real gap may be much wider than r²SCAN's, as it was by 1.5 to 2 eV in our tests of three dioxides. Here k is in the reciprocal axes of the conventional cell."]}, "run_times": {"relaxation_and_ground_state": ["The learned potential PET-OMat, first guess at the structure, which DFT may not use (10 atoms): 7 s on 4 vCPUs (AMD EPYC).", "r²SCAN+rVV10 single point, 4 runs (spin-polarised): from 26 s (10 atoms, 25 k-points, light settings) to 87 s (20 atoms, 16 k-points, light settings) on 4 vCPUs (Intel Xeon), summing to 3.8 min.", "r²SCAN+rVV10 single point, 5 runs (spin-polarised): from 17 s (20 atoms, 16 k-points, light settings) to 62 s (10 atoms, 196 k-points) on 16 vCPUs, summing to 3.4 min.", "r²SCAN+rVV10 relaxation (10 atoms, 50 k-points, spin-polarised, 7 steps): 83 s on 16 vCPUs (Intel Xeon).", "r²SCAN+rVV10 single point with band energies, 2 runs (10 atoms, 200 k-points, spin-polarised): 60 s (bands at 18 k-points) and 61 s (bands at 42 k-points) on 16 vCPUs (Intel Xeon).", "r²SCAN+rVV10 single point with band energies (10 atoms, 25 k-points, bands at 18 k-points, spin-polarised): 1.8 min on 4 vCPUs (Intel Xeon).", "r²SCAN+rVV10+SOC single point with band energies (10 atoms, 25 k-points, bands at 18 k-points): 65 s on 16 vCPUs (Intel Xeon).", "Together these used 2.5 vCPU-hours."]}}